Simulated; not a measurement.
{"formula": "Pr2Sc3Si4", "space_group": "Pnma", "property": "relaxed structure and formation energy", "method": {"name": "r²SCAN", "program": "our DFT code", "known_error": "On compounds of trivalent lanthanides with 4f in the core in our tests, it missed measured volumes by 1.5% and five formation enthalpies by 0.1 eV per atom on average. Its competing phases and elements may have used any of our builds. Put on one zero, their energies agreed within 0.13 meV per atom in nine of ten, but about one magnetic run in fifty ended in another state."}, "notes": ["A learned potential took the relaxation's first steps, and DFT finished it. No distortion of lower symmetry was looked for, except any that an order of spins or orbitals brings, so the crystal may be unstable against one.", "The hull is built from a list of measured and predicted phases of these elements, in the same method. Most of those were relaxed by a learned potential and then loosely by DFT, which in a few left the potential's cell as it was.", "The states at the Fermi level are averaged over about 0.1 eV.", "A label such as Sc1 counts that element's sites, in the structure's order.", "The formation energy is relative to double hcp Pr, hcp Sc (ferromagnetic in r²SCAN, unlike the real metal; the moments lower that metal by about 40 meV per Sc atom) and diamond Si.", "Our list of phases has no other structure of this formula, so none was compared.", "Pr is calculated as trivalent, with its 4f electrons held in the core, so their moment and levels are left out. Its PAW file is pslibrary's, regenerated with an added f projector that was set by agreement with VASP.", "Holding 4f in the core leaves false steps in formation energy from one lanthanide to the next. The energy above the hull mostly cancels these steps. A frozen 4f shell overstates the lanthanides' contraction."], "values": {"formation_energy_eV_per_atom": -0.849, "energy_above_hull_meV_per_atom": 0, "band_gap_eV": 0.0, "states_at_fermi_level_per_eV_per_atom": 0.79, "unenhanced_sommerfeld_coefficient_mJ_per_K2_per_mol_of_atoms": 1.87, "density_g_per_cm3": 4.5, "volume_Å3_per_atom": 21.71, "magnetic_order_without_4f_moments": "none", "dimensions_of_bonding": 3, "is_polar": false, "nearest_neighbours_Å": {"Si–Si": 2.52, "Sc–Si": 2.76, "Pr–Si": 3.03}, "neighbours": {"Pr": "7 Si at 3.03 to 3.43 Å, 4 Sc (1 at 3.47, 1 at 3.53 and 2 at 3.64 Å) and 3 Pr (2 at 3.81 and 1 at 3.83 Å)", "Sc1": "6 Si at 2.84 to 3.06 Å, 4 Sc (2 at 3.25 and 2 at 3.26 Å) and 4 Pr (2 at 3.47 and 2 at 3.53 Å)", "Sc2": "6 Si at 2.76 to 2.85 Å, 3 Sc (1 at 3.25, 1 at 3.26 and 1 at 3.55 Å) and 2 Pr at 3.64 Å", "Si1": "1 Si at 2.60 Å, 4 Sc (1 at 2.84, 2 at 2.85 and 1 at 3.06 Å) and 4 Pr (2 at 3.05 and 2 at 3.10 Å)", "Si2": "1 Si at 2.60 Å, 6 Sc at 2.76 to 2.96 Å and 2 Pr at 3.15 Å", "Si3": "1 Si at 2.52 Å, 4 Sc at 2.81 to 3.01 Å and 4 Pr (1 at 3.03, 2 at 3.11 and 1 at 3.43 Å)"}, "lowest_mixture_of_other_formulas": [{"formula": "PrSi", "space_group": "Pnma", "share_of_atoms": 0.444, "formation_energy_eV_per_atom": -0.808, "structure_is_from": "the Materials Project"}, {"formula": "Sc5Si3", "space_group": "P6_3/mcm", "share_of_atoms": 0.444, "formation_energy_eV_per_atom": -0.81, "structure_is_from": "the Materials Project"}, {"formula": "ScSi", "space_group": "Cmcm", "share_of_atoms": 0.111, "formation_energy_eV_per_atom": -0.87, "structure_is_from": "the Materials Project"}], "energy_above_that_mixture_meV_per_atom": -33}, "structure": {"cell": {"a": 7.249, "b": 14.251, "c": 7.565}, "sites": [["Pr", "8d", 0.0123, 0.0982, 0.1727], ["Sc", "4c", 0.3397, 0.25, 0.9981], ["Sc", "8d", 0.171, 0.1255, 0.6758], ["Si", "4c", 0.2121, 0.25, 0.3839], ["Si", "4c", 0.4662, 0.25, 0.6262], ["Si", "8d", 0.1509, 0.5396, 0.4631]], "relaxed_in": "r²SCAN", "before_relaxation": {"source": "a calculated one from the Materials Project", "space_group": "Pnma", "cell": {"a": 7.252, "b": 14.254, "c": 7.571}, "sites": [["Pr", "8d", 0.0119, 0.098, 0.1726], ["Sc", "4c", 0.3391, 0.25, 0.9989], ["Sc", "8d", 0.1705, 0.1256, 0.676], ["Si", "4c", 0.2119, 0.25, 0.3834], ["Si", "4c", 0.4658, 0.25, 0.6258], ["Si", "8d", 0.1512, 0.5395, 0.4633]]}}, "notes_on_the_results": {"notes": ["The relaxed crystal is itself among the listed phases, one from the Materials Project, and the Materials Project or the COD lists a sample in its space group.", "No lower state came from starting with parallel or opposed spins."]}, "run_times": {"relaxation_and_ground_state": ["The learned potential PET-OMat, first guess at the structure, which DFT may not use (36 atoms): 12 s on 4 vCPUs (AMD EPYC).", "Our DFT code, r²SCAN single point, 11 runs: from 16 s (36 atoms, 64 k-points, light settings) to 98 s (72 atoms, 32 k-points, spin-polarised, light settings) on 16 vCPUs (AMD EPYC), summing to 9.0 min.", "Our DFT code, r²SCAN relaxation (36 atoms, 48 k-points, 5 steps): 25 s on 16 vCPUs (AMD EPYC).", "Our DFT code, r²SCAN single point with band energies (36 atoms, 64 k-points, bands at 84 k-points): 60 s on 16 vCPUs (AMD EPYC).", "Together these used 2.8 vCPU-hours."]}}